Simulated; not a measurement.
{"formula": "LiNbO3", "space_group": "R3c", "property": "point defect", "of": {"defect": "Li on Nb's site"}, "method": {"name": "HSE06 supercell at one k-point, with the atoms relaxed from where r²SCAN left them after a search in PBEsol, and corrected for its size, with r²SCAN's changes of energy in a larger supercell of 190 atoms", "program": "VASP 6.6.1, with our DFT code for the band gap and the permittivities, and pydefect 0.10.1 for the correction", "known_error": "This sort of defect wasn't checked systematically, but donors' levels deeper than 0.1 eV were 0.3 eV from measured ones on average, and anion vacancies' 0.5 eV; those tests had no larger supercell and no relaxation in the hybrid."}, "notes": ["Charges from +4 to −4 were calculated, in a supercell of 80 atoms whose images lie 10.3 Å apart. There, at one mean-value k-point, away from Γ, VASP relaxed 64 defect structures with PBEsol, and then, with r²SCAN, the best at each charge that the defect held. A relaxation stops, often at its first step in the second functional, once it is predicted to gain under 4 meV more in the first or 8 meV in the second, and that gain is counted. One that runs out of steps may have up to 50 meV left. The size correction (after Kumagai and Oba) uses a static permittivity of 24 to 39 by axis.", "VASP then relaxed the perfect cell and ten of the defect's structures in HSE06, on the same lattice. The perfect cell's atoms moved by up to 0.03 Å, which gained 0.18 eV, and the defect's structures were given the same moves beforehand. The valence-band top is the perfect cell's highest level, moved by r²SCAN's step from its k-point to the true top. The gap of 5.12 eV is HSE06's by our DFT code on r²SCAN's structure, plus the 0.09 eV by which relaxing widened it at the cell's k-point.", "In such a compound of Nb, HSE06's gap may be too wide as well as too narrow, and the levels' depths err with it.", "The remaining notes are on the crystal's structure and ground state.", "In a wide-gap oxide of Ti, V, Nb, Ta, Mo or W, the gap in r²SCAN is typically 0 to 15% below the measured edge of absorption, by our tests."], "caution": "Some of these results are doubtful; see the notes after them.", "values": {"host_band_gap_eV": 5.12, "stable_charges": [4, 1, 0, -4], "further_charges_may_be_stable": true, "transition_levels": [{"charges": "+4/+1", "above_valence_band_eV": 0.83, "below_conduction_band_eV": 4.3}, {"charges": "+1/0", "above_valence_band_eV": 1.83, "below_conduction_band_eV": 3.29}, {"charges": "0/-4", "above_valence_band_eV": 2.22, "below_conduction_band_eV": 2.91}]}, "structure": {"cell": {"a": 5.137, "c": 13.885}, "sites": [["Li", "6a", 0, 0, 0], ["Nb", "6a", 0, 0, 0.2178], ["O", "18b", 0.0448, 0.3436, 0.2808]], "relaxed_in": "r²SCAN", "starting_structure": "a measured one from the Crystallography Open Database"}, "ground_state": {"method": "r²SCAN", "program": "our DFT code", "energy_above_hull_meV_per_atom": 0, "magnetic_order": "none"}, "notes_on_the_results": {"notes": ["With r²SCAN, VASP also relaxed the states that are stable or nearly so in a larger supercell, of 190 atoms whose images lie 13.7 Å apart, and corrected them likewise. That changed their energies by −0.36 eV at +4, +0.44 eV at +3, +0.20 eV at +2, +0.03 eV at +1, −0.03 eV at 0, −0.04 eV at −1, +0.04 eV at −2, +0.01 eV at −3 and +0.14 eV at −4. HSE06 wasn't run in that cell, and its energies at those charges are given the same changes.", "As the Fermi level rises through the gap, the defect's charge goes from +4 to +1, then 0, then −4. (+4/+1) lies 0.83 eV above the valence-band top and 4.30 eV below the conduction-band bottom. It takes more than one electron at once (negative U), and there the charge +3 lies 0.26 eV higher and +2 lies 0.18 eV higher. (+1/0) lies 1.83 eV above the valence-band top and 3.29 eV below the conduction-band bottom. (0/−4) lies 2.22 eV above the valence-band top and 2.91 eV below the conduction-band bottom. It takes more than one electron at once (negative U), and there the charge −1 lies 0.06 eV higher, −2 lies 0.81 eV higher and −3 lies 0.43 eV higher.", "Counting from the valence-band top, the study from r²SCAN's energies, in HSE06's gap of 5.03 eV on r²SCAN's structure, has (+4/+1) at 1.03 eV; (+1/0) at 1.82 eV; (0/−4) at 2.11 eV.", "At a charge of −4, it has 6 O at 2.02 to 2.25 Å, where Nb had 6 O at 1.86 to 2.14 Å. At a charge of 0, it has 6 O at 1.88 to 2.10 Å, where Nb had 6 O at 1.86 to 2.14 Å, and lies 0.6 Å off the site, and one O atom has moved 1.8 Å off its site. At a charge of +1, with one unpaired electron and 94% of the atoms' spin on three O, it has 5 O at 1.82 to 2.16 Å, where Nb had 6 O at 1.86 to 2.14 Å, and lies 0.8 Å off the site, and one O atom has moved 1.8 Å off its site. At a charge of +4, it has 4 O at 1.79 to 2.10 Å, where Nb had 6 O at 1.86 to 2.14 Å, and lies 1.8 Å off the site, and 2 O atoms have moved 1.4 to 1.6 Å towards the defect's site.", "The defect's own relaxation in HSE06 gained 0.15 eV at +4, 0.19 eV at +3, 0.10 eV at +2, 0.03 eV at +1, 0.03 eV at 0, 0.03 eV at −1, 0.03 eV at −2, 0.05 eV at −3 and 0.03 eV at −4.", "The following capture's numbers are only for information, and aren't settled, since one of its two states isn't counted as stable. At a charge of 0 the defect can capture an electron from the conduction-band bottom, which frees 2.85 eV. Its luminescence isn't settled, since with the atoms held the charge of −1 didn't stay on the defect, so these numbers are only for information. The atoms then move, by 7.2 amu^½ Å in mass-weighted distance, and give 2.79 eV to phonons, so the emission peaks at 0.06 eV. Of that relaxation, 0.25 eV is the correction for the cell's size, mostly for the ions' polarisation beyond it. The motion and its forces are only those within the cell. By the forces that set off that motion, the phonons' mean energy is 17 meV, and so the Huang–Rhys factor is 164. That makes the band 0.51 eV wide at half its height in the cold, and 0.91 eV at 300 K. The two states' parabolas cross 0.00 eV up, which is the classical barrier to capture without light. Any error in HSE06's gap passes into these energies. This capture is at the level (0/−1), 2.28 eV above the valence-band top and 2.85 eV below the conduction-band bottom. That isn't among the levels above, since the state at a charge of −1 misses being stable by 0.06 eV where it comes nearest. In that state, with one unpaired electron and 95% of the atoms' spin on two O, it has 5 O at 1.91 to 1.96 Å, where Nb had 6 O at 1.86 to 2.14 Å, and lies 0.5 Å off the site, and 2 O atoms have moved 0.8 Å off their sites.", "This Li has no valence electron left to give once the defect's charge is −4, so at 0 and +4 the further holes are on the host's atoms, some of which may have formed a new bond. Only the nearest neighbours are listed, so longer bonds may be left out."]}, "run_times": {"this_property": ["Our DFT code, r²SCAN single point (10 atoms, 108 k-points): 6 s on 4 vCPUs (AMD EPYC).", "Our DFT code, HSE06 single point with band energies (10 atoms, 4×4×4 k-mesh, bands at 5 k-points): 23 s on 16 vCPUs (AMD EPYC).", "Our DFT code, r²SCAN single point with band energies (10 atoms, 6×6×6 k-mesh, bands at 4 k-points): 8 s on 4 vCPUs (AMD EPYC).", "Our DFT code, r²SCAN DFPT Γ-point phonons, permittivity and Born charges with their ground state (10 atoms, 108 k-points, 108-point k-mesh for the density and further k-points of its own for the field's response): 26 s on 4 vCPUs (AMD EPYC 9R45).", "pydefect, finite-size charge corrections, 87 runs: 2 to 4 s each on 4 vCPUs, summing to 3.6 min.", "Its runs, timed or not, include those on the perfect crystal, and the semilocal search for the defect's structures."]}}